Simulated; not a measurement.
{"formula": "CaPd4In3", "space_group": "P4/mmm", "property": "Bader charges", "method": {"name": "r²SCAN, with Bader's analysis of the density", "program": "our DFT code", "known_error": "In our tests on over 100 crystals, our DFT code's and VASP's mean charges of an element differed by 0.01 e in the median, and by about 0.3 e at most, in perchlorates, where our DFT code's match a calculation with all the electrons."}, "notes": ["Sites are numbered by element in the order of the structure's list, and are given only where an element's atoms differ by 0.05 e or more.", "A Bader charge is not an oxidation state: in a salt it's usually smaller, and in an alloy it also counts how the atoms share the space.", "Our own script averages the atoms' charges, and gives any maximum of the density on a bond between two like atoms of a non-metal or metalloid to those atoms.", "Electrons between the atoms, as in an electride, count as an atom's unless the density has a maximum there."], "values": {"mean_charges_e": {"Ca": 1.35, "Pd": -0.71, "In": 0.5}, "charges_of_unlike_sites_e": {"In1": 0.56, "In2": 0.27, "In3": 0.66}, "mean_basin_volumes_Å3": {"Ca": 12.1, "Pd": 20.3, "In": 17.6}}, "structure": {"cell": {"a": 4.686, "c": 6.656}, "sites": [["Ca", "1a", 0, 0, 0], ["Pd", "4i", 0, 0.5, 0.2695], ["In", "1b", 0, 0, 0.5], ["In", "1c", 0.5, 0.5, 0], ["In", "1d", 0.5, 0.5, 0.5]], "relaxed_in": "r²SCAN", "starting_structure": "a calculated one from the Alexandria database"}, "ground_state": {"method": "r²SCAN", "program": "our DFT code", "energy_above_hull_meV_per_atom": 40, "magnetic_order": "none"}, "run_times": {"this_property": ["Our DFT code, r²SCAN single point with Bader charges (8 atoms, 640 k-points): 26 s on 4 vCPUs (AMD EPYC)."]}}